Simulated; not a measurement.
{"formula": "SrP3", "space_group": "C2/m", "property": "dielectric response", "method": {"name": "r²SCAN perturbation theory, at 0 K", "program": "dft", "known_error": "In our tests against measurements, in r²SCAN, electronic permittivities of main-group and closed-shell compounds were typically 4% too high (65 crystals), and static ones under 20 were 4% off (85, mostly measured at room temperature)."}, "notes": ["In our tests on crystals that have gaps under 1.5 eV and no Pb or Bi, the electronic permittivity was up to 40% off.", "The indices and the reflectance, at normal incidence, hold well below the gap and above the vibrations, and the polarisability is by Clausius and Mossotti's relation. A single permittivity is a mean over directions, and the single index and the reflectance follow from the mean electronic permittivity. The principal indices are listed lowest first, and the birefringence is their spread.", "Tensors have x along a and y in the plane of a and b, and a Born tensor is that of the atom at its site's listed position, with a row for each direction of the field. An element's sites are numbered in the structure's order.", "The listed frequencies are harmonic, at Γ and transverse, with each degenerate set given once. Stability away from Γ wasn't calculated."], "caution": "Some of these results are doubtful; see the notes after them.", "values": {"static_permittivity": 14.7, "electronic_permittivity": 9.59, "ionic_permittivity": 5.13, "refractive_index": 3.1, "principal_refractive_indices": [2.909, 3.085, 3.283], "birefringence": 0.374, "reflectance_below_the_gap": 0.262, "electronic_polarisability_Å3_per_formula_unit": 15.9, "static_permittivity_tensor": [[12.6, 0, -0.7], [0, 17.6, 0], [-0.7, 0, 14.0]], "electronic_permittivity_tensor": [[8.77, 0, 0.48], [0, 10.8, 0], [0.48, 0, 9.21]], "born_charges_e": [{"site": "Sr1", "mean": 2.71, "tensor": [[2.29, 0, -0.01], [0, 3.16, 0], [-0.16, 0, 2.68]]}, {"site": "Sr2", "mean": 2.49, "tensor": [[2.27, 0, -0.1], [0, 2.28, 0], [-0.14, 0, 2.92]]}, {"site": "P1", "mean": -0.16, "tensor": [[-0.88, 0, 0.1], [0, 0.24, 0], [0.13, 0, 0.16]]}, {"site": "P2", "mean": 0.47, "tensor": [[-0.48, 0, -0.07], [0, 1.5, 0], [-0.43, 0, 0.4]]}, {"site": "P3", "mean": -1.34, "tensor": [[-0.81, -0.01, 0.05], [-0.22, -1.68, -0.05], [0.05, 0.2, -1.53]]}, {"site": "P4", "mean": -1.42, "tensor": [[-0.79, -0.27, -0.01], [0.31, -1.92, 0.38], [0.25, -0.16, -1.55]]}], "infrared_active_frequencies_cm-1": [87, 96, 104, 105, 125, 129, 132, 148, 169, 198, 201, 215, 235, 251, 328, 379, 405, 405, 429, 431, 435], "permittivity_that_each_adds": [0.01, 1.21, 0.02, 0.62, 0.16, 0.57, 0.9, 0.62, 0.1, 0.36, 0.18, 0.06, 0.0, 0.1, 0.01, 0.0, 0.03, 0.0, 0.0, 0.17, 0.0], "other_optical_frequencies_cm-1": [68, 79, 90, 95, 109, 111, 120, 152, 168, 190, 214, 215, 237, 241, 254, 290, 362, 395, 421, 427, 438, 439, 446, 459], "highest_polar_longitudinal_frequency_cm-1": 442}, "structure": {"cell": {"a": 11.533, "b": 7.442, "c": 8.612, "beta": 103.82}, "sites": [["Sr", "4i", 0.0423, 0, 0.2401], ["Sr", "4i", 0.2933, 0, 0.7234], ["P", "4i", 0.3275, 0, 0.3396], ["P", "4i", 0.4154, 0, 0.1338], ["P", "8j", 0.0976, 0.263, 0.5235], ["P", "8j", 0.1513, 0.2476, 0.987]], "relaxed_in": "r²SCAN", "starting_structure": "a calculated one from the Materials Project"}, "ground_state": {"method": "r²SCAN", "program": "dft", "energy_above_hull_meV_per_atom": 0, "magnetic_order": "none"}, "notes_on_the_results": {"notes": ["The k-mesh may be coarse for the vibrations. It wasn't refined further, since a small error in their forces would change the static permittivity by under 4%.", "The least direct gap is only 0.58 eV in r²SCAN, whose gaps are usually too narrow, so the electronic permittivity and the figures that follow from it may be too large. In our tests r²SCAN's ε∞ was 7% above measurement in GaAs, but 29% in Cu₂O, whose band edge has d states.", "Of the 5.13 that the ions add to the mean permittivity, 1.21 comes from the vibration at 96 cm⁻¹ (kinetic energy 75% P and 25% Sr), 0.90 from that at 132 cm⁻¹ (54% P and 46% Sr) and 0.62 from that at 148 cm⁻¹ (56% P and 44% Sr). The polar vibrations' mean frequency, weighted by what each adds and taken over inverse squares, is 124 cm⁻¹.", "The lowest optical vibration's kinetic energy is 57% Sr and 43% P, and the highest one's 100% P.", "The structure's symmetry forbids piezoelectricity.", "The remaining notes are on the crystal's structure and ground state.", "At its size, the gap in r²SCAN is typically 20 to 40% too narrow, by our tests, and can be under half the real one."]}, "run_times": {"this_property": ["r²SCAN DFPT Γ-point phonons, permittivity and Born charges with their ground state (16 atoms, 128 k-points, further k-points of its own for the field's response): 3.6 min on 16 vCPUs (AMD EPYC)."]}}